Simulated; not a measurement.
{"material": "amorphous Ta₀.₉Si₀.₁O₂.₄₅ on Si", "family": "amorphous insulators on silicon, germanium and other cubic channels", "design": {"channel": "Si", "host": "Ta", "guest": "Si", "share": 0.1, "nitrogen": 0}, "what": "one periodic stack of amorphous Ta₀.₉Si₀.₁O₂.₄₅ and Si(001), with two interfaces", "formula": "Ta28O92Si91", "method": "A stack is periodic, with two abrupt interfaces on Si(001), and has no native oxide, interlayer, hydrogen or fixed charge. The insulator has just enough extra anions to take the electrons of the faces' cut bonds. The insulator was melted and quenched between the faces by the learned potential PET-MAD, with every mass set to 25 u, under restraints that keep the channel whole, its back bonds free of anions, the anions apart and the film unpolarised. Then r²SCAN relaxed it for up to about eight steps at one k-point, with the channel's inner planes held, and lined up the two sides by the potentials at their atoms. The insulator's edges are medians over 6 cells of the glass alone, which PET-MAD quenched and r²SCAN relaxed. They are from PBE0 with 1/ε∞ of exact exchange, in one snapshot of PET-MAD's zero-point and 300 K vibrations. The channel's edges are HSE06's at r²SCAN's lattice, with the valence edge raised as spin–orbit coupling raises r²SCAN's. The code is our DFT code, but for the channel's lattice and spin–orbit shift and the glass's ε∞, which are VASP's.", "check_against_measurements": {"summary": "This method failed its check, against internal photoemission from one group on 12 channels and photoemission from seven groups on silicon. Between channels, a change in the insulator's conduction edge over the channel's valence edge was 0.68 eV off (root mean square), where 0.5 was allowed and predicting no change gives 0.70. A change of insulator was 0.69 eV off for electrons, against 0.64, and 0.87 for holes, against 0.92. Without silica, both were about twice as far off as predicting no change. Against internal photoemission, the conduction edges of insulators other than silica lay 0.5 eV too low on silicon, on average, and 0.5 eV too high on germanium. Barriers for holes were 0.7 eV too high on average, and Al₂O₃'s and HfO₂'s on silicon 0.9 to 2.3 eV too high. Nine of the alloy channels weren't compared, SiGe among them. The channel's gap, which the barrier for electrons subtracts, is unchecked, as are the density, the permittivity and the bonds.", "properties": {}}, "caveats": ["The potential feels no long-range field, and it sets where the ions near the interface end up, and so the interface's dipole. Melting eight pairs again in r²SCAN moved their mean barriers by up to 0.7 eV, and the standard errors leave that out.", "A stack has a gap if r²SCAN gives it over 0.3 eV at its one k-point. The others are averaged in, and the mean is unsound if they are the majority.", "By our own rule, a cell is partly crystallised if its cations' strongest Bragg peak is over half a perfect crystal's. Glassy ones have 0.15 to 0.4 of it, and some lie between.", "The hybrid's gaps of these glasses can miss those of real films by about 2 eV either way. Silica's is 9.9 eV against a measured 8.9 (Afanas'ev and Stesmans, 2000)."], "against_photoemission": "This very pair wasn't compared. In the check's Ta₂O₅ on Si, the barrier for holes is 0.53 eV above one group's measured value. This design may miss by another amount.", "this_stack": {"electron_barrier_ev": 1.09, "hole_barrier_ev": 3.583, "r2scan_gap_at_one_k_point_ev": 1.24}, "mean_of_all_stacks": {"electron_barrier_ev": 0.642, "hole_barrier_ev": 4.029, "percent_with_a_gap": 90.0}, "partly_crystallised": false, "strongest_bragg_peak_of_the_cations": 0.277, "mean_atom_of_the_channel_faces": {"bonds_to_insulator_anions": 2.0, "bonds_to_insulator_cations": 0.0, "bonds_along_the_face": 0.0, "share_with_under_four_bonds": 0.0}, "largest_force_left_ev_angstrom": 0.045, "quench_ps": 13.8, "structure_from_learned_potential": {"lattice_angstrom": [[10.88, 0.0, 0.0], [0.0, 10.88, 0.0], [0.0, 0.0, 32.802]], "sites_fractional": [["Si", 0.9802, 0.9766, 0.4095], ["Si", 0.2639, 0.2547, 0.4194], ["Si", 0.0309, 0.5217, 0.4164], ["Si", 0.2353, 0.7239, 0.4107], ["Si", 0.5085, 0.0114, 0.4175], ["Si", 0.7278, 0.2006, 0.411], ["Si", 0.4726, 0.4596, 0.4193], ["Si", 0.7637, 0.7881, 0.4124], ["Si", 0.1258, 0.3685, 0.3758], ["Si", 0.3705, 0.1204, 0.3754], ["Si", 0.1254, 0.8669, 0.3714], ["Si", 0.3774, 0.6086, 0.3742], ["Si", 0.6233, 0.3635, 0.3772], ["Si", 0.8715, 0.1123, 0.3677], ["Si", 0.6152, 0.8772, 0.3713], ["Si", 0.8707, 0.6225, 0.3786], ["Si", 0.9988, 0.2495, 0.3322], ["Si", 0.2485, 0.9981, 0.3322], ["Si", 0.9936, 0.7437, 0.3323], ["Si", 0.2476, 0.4928, 0.3319], ["Si", 0.497, 0.2466, 0.333], ["Si", 0.7422, 0.9936, 0.3285], ["Si", 0.4957, 0.7427, 0.3324], ["Si", 0.7469, 0.4964, 0.3353], ["Si", 0.125, 0.125, 0.2902], ["Si", 0.375, 0.375, 0.2902], ["Si", 0.125, 0.625, 0.2902], ["Si", 0.375, 0.875, 0.2902], ["Si", 0.625, 0.125, 0.2902], ["Si", 0.875, 0.375, 0.2902], ["Si", 0.625, 0.625, 0.2902], ["Si", 0.875, 0.875, 0.2902], ["Si", 0.0, 0.0, 0.2488], ["Si", 0.25, 0.25, 0.2488], ["Si", 0.0, 0.5, 0.2488], ["Si", 0.25, 0.75, 0.2488], ["Si", 0.5, 0.0, 0.2488], ["Si", 0.75, 0.25, 0.2488], ["Si", 0.5, 0.5, 0.2488], ["Si", 0.75, 0.75, 0.2488], ["Si", 0.125, 0.375, 0.2073], ["Si", 0.375, 0.125, 0.2073], ["Si", 0.125, 0.875, 0.2073], ["Si", 0.375, 0.625, 0.2073], ["Si", 0.625, 0.375, 0.2073], ["Si", 0.875, 0.125, 0.2073], ["Si", 0.625, 0.875, 0.2073], ["Si", 0.875, 0.625, 0.2073], ["Si", 0.0, 0.25, 0.1658], ["Si", 0.25, 0.0, 0.1658], ["Si", 0.0, 0.75, 0.1658], ["Si", 0.25, 0.5, 0.1658], ["Si", 0.5, 0.25, 0.1658], ["Si", 0.75, 0.0, 0.1658], ["Si", 0.5, 0.75, 0.1658], ["Si", 0.75, 0.5, 0.1658], ["Si", 0.125, 0.125, 0.1244], ["Si", 0.375, 0.375, 0.1244], ["Si", 0.125, 0.625, 0.1244], ["Si", 0.375, 0.875, 0.1244], ["Si", 0.625, 0.125, 0.1244], ["Si", 0.875, 0.375, 0.1244], ["Si", 0.625, 0.625, 0.1244], ["Si", 0.875, 0.875, 0.1244], ["Si", 0.9987, 0.0009, 0.0843], ["Si", 0.2555, 0.2458, 0.0823], ["Si", 0.0022, 0.497, 0.0835], ["Si", 0.2569, 0.7457, 0.0817], ["Si", 0.5007, 0.9985, 0.0811], ["Si", 0.7471, 0.251, 0.0825], ["Si", 0.4945, 0.5063, 0.0823], ["Si", 0.7508, 0.7464, 0.0841], ["Si", 0.1307, 0.376, 0.0427], ["Si", 0.3782, 0.1202, 0.0376], ["Si", 0.1262, 0.8725, 0.0453], ["Si", 0.38, 0.6295, 0.0346], ["Si", 0.6175, 0.3774, 0.0431], ["Si", 0.8723, 0.1241, 0.0424], ["Si", 0.6257, 0.8667, 0.0418], ["Si", 0.872, 0.6163, 0.0436], ["Si", 0.0223, 0.2299, 0.0047], ["Si", 0.221, 0.0132, 0.0016], ["Si", 0.9849, 0.7599, 0.007], ["Si", 0.2675, 0.4779, 0.9976], ["Si", 0.4794, 0.2766, 0.9988], ["Si", 0.7763, 0.9665, 0.0044], ["Si", 0.5397, 0.7315, 0.992], ["Si", 0.7299, 0.5101, 0.0016], ["O", 0.3145, 0.7873, 0.4461], ["Ta", 0.6678, 0.4907, 0.4992], ["O", 0.3117, 0.7152, 0.8208], ["O", 0.7478, 0.8441, 0.8939], ["O", 0.8669, 0.038, 0.8539], ["O", 0.0899, 0.6749, 0.8059], ["O", 0.0617, 0.1378, 0.8109], ["O", 0.7923, 0.381, 0.527], ["O", 0.0138, 0.2303, 0.5021], ["O", 0.6196, 0.1089, 0.4272], ["O", 0.0422, 0.5815, 0.7175], ["O", 0.5711, 0.0165, 0.7695], ["O", 0.1256, 0.9086, 0.8449], ["Ta", 0.841, 0.0005, 0.9088], ["O", 0.1225, 0.9809, 0.6108], ["Ta", 0.5325, 0.8951, 0.8972], ["O", 0.6996, 0.6723, 0.7637], ["O", 0.4549, 0.971, 0.4623], ["Ta", 0.4489, 0.3339, 0.8129], ["O", 0.0768, 0.8145, 0.6883], ["O", 0.999, 0.304, 0.8768], ["O", 0.7466, 0.6716, 0.593], ["O", 0.436, 0.6585, 0.6874], ["O", 0.7337, 0.9952, 0.9585], ["Ta", 0.1824, 0.9301, 0.901], ["Ta", 0.6789, 0.3959, 0.6887], ["Ta", 0.9876, 0.4472, 0.7514], ["O", 0.8111, 0.4698, 0.7289], ["O", 0.1243, 0.125, 0.9957], ["O", 0.7185, 0.369, 0.893], ["O", 0.9741, 0.078, 0.6824], ["Ta", 0.8297, 0.7382, 0.8545], ["Ta", 0.2216, 0.5619, 0.819], ["O", 0.2435, 0.777, 0.597], ["O", 0.0631, 0.9198, 0.7666], ["Ta", 0.8899, 0.3392, 0.4824], ["O", 0.1228, 0.0249, 0.5216], ["O", 0.884, 0.865, 0.9964], ["O", 0.8551, 0.0707, 0.7619], ["O", 0.8857, 0.868, 0.6357], ["Ta", 0.7226, 0.5123, 0.783], ["O", 0.1978, 0.7591, 0.9073], ["Ta", 0.3538, 0.7119, 0.6365], ["O", 0.4526, 0.8548, 0.6402], ["Ta", 0.8102, 0.8283, 0.5828], ["O", 0.0024, 0.9599, 0.9198], ["O", 0.0019, 0.4555, 0.4603], ["O", 0.2137, 0.7756, 0.5154], ["Ta", 0.9492, 0.9992, 0.8011], ["O", 0.036, 0.7004, 0.9658], ["Ta", 0.0994, 0.616, 0.9187], ["O", 0.7422, 0.6029, 0.8378], ["Ta", 0.8823, 0.3559, 0.9205], ["O", 0.611, 0.4023, 0.8094], ["O", 0.2056, 0.5251, 0.9556], ["Ta", 0.0259, 0.9396, 0.6543], ["O", 0.5177, 0.7666, 0.5132], ["O", 0.7865, 0.4231, 0.9671], ["O", 0.2414, 0.9545, 0.9573], ["O", 0.0327, 0.0467, 0.449], ["Si", 0.6634, 0.7766, 0.5017], ["O", 0.3238, 0.9439, 0.7916], ["O", 0.5519, 0.835, 0.8434], ["O", 0.132, 0.6271, 0.4278], ["O", 0.5875, 0.4897, 0.7355], ["Ta", 0.6207, 0.5432, 0.6057], ["O", 0.5483, 0.2413, 0.9553], ["Ta", 0.483, 0.8882, 0.7915], ["O", 0.8897, 0.4661, 0.7984], ["O", 0.5275, 0.5019, 0.4643], ["O", 0.8678, 0.8386, 0.811], ["O", 0.6489, 0.3905, 0.6268], ["O", 0.5378, 0.2891, 0.6888], ["Ta", 0.5821, 0.6617, 0.7163], ["O", 0.7043, 0.0661, 0.6909], ["O", 0.978, 0.2839, 0.7338], ["O", 0.4562, 0.598, 0.6091], ["O", 0.1337, 0.445, 0.7834], ["Ta", 0.5986, 0.9402, 0.6601], ["O", 0.3655, 0.36, 0.432], ["O", 0.683, 0.9334, 0.6093], ["O", 0.3721, 0.9354, 0.8906], ["O", 0.5045, 0.2603, 0.865], ["O", 0.8021, 0.1755, 0.9164], ["Si", 0.1411, 0.6865, 0.7046], ["O", 0.2232, 0.7346, 0.742], ["O", 0.8784, 0.8769, 0.4255], ["O", 0.976, 0.8335, 0.5625], ["O", 0.2171, 0.189, 0.462], ["O", 0.6368, 0.6183, 0.9838], ["Ta", 0.8517, 0.1738, 0.7115], ["O", 0.706, 0.2525, 0.7389], ["Ta", 0.1851, 0.8194, 0.7937], ["O", 0.3349, 0.949, 0.5426], ["O", 0.9618, 0.5051, 0.9182], ["O", 0.1816, 0.5265, 0.8723], ["O", 0.9713, 0.7033, 0.8811], ["O", 0.7313, 0.6448, 0.5096], ["Ta", 0.5573, 0.1534, 0.7255], ["O", 0.281, 0.2939, 0.8356], ["O", 0.4776, 0.0427, 0.6894], ["O", 0.4862, 0.767, 0.7541], ["Ta", 0.6238, 0.2293, 0.9042], ["O", 0.2154, 0.6415, 0.6649], ["O", 0.6533, 0.8099, 0.69], ["Ta", 0.3723, 0.8535, 0.4978], ["O", 0.591, 0.4844, 0.5527], ["O", 0.9823, 0.2787, 0.9605], ["Si", 0.1012, 0.1205, 0.4851], ["O", 0.8154, 0.2951, 0.6717], ["O", 0.7352, 0.8707, 0.531], ["Ta", 0.1592, 0.8834, 0.5567], ["O", 0.6628, 0.5731, 0.668], ["O", 0.453, 0.2316, 0.7674], ["O", 0.8124, 0.2159, 0.4522], ["O", 0.6773, 0.789, 0.4534], ["O", 0.7645, 0.4458, 0.454], ["O", 0.5211, 0.7998, 0.9471], ["O", 0.1854, 0.1132, 0.8907], ["Ta", 0.1329, 0.2243, 0.8528], ["O", 0.3709, 0.373, 0.9858], ["O", 0.378, 0.4866, 0.8026], ["O", 0.6093, 0.0492, 0.8933]]}, "structure_after_r2scan": {"lattice_angstrom": [[10.88, 0.0, 0.0], [0.0, 10.88, 0.0], [0.0, 0.0, 32.802]], "sites_fractional": [["Si", 0.9816, 0.9816, 0.4094], ["Si", 0.2637, 0.2621, 0.4174], ["Si", 0.0313, 0.5298, 0.415], ["Si", 0.2373, 0.7287, 0.4101], ["Si", 0.5104, 0.0199, 0.4148], ["Si", 0.7284, 0.2068, 0.4088], ["Si", 0.4724, 0.4651, 0.4181], ["Si", 0.7651, 0.7939, 0.4111], ["Si", 0.1244, 0.3744, 0.3753], ["Si", 0.3692, 0.1257, 0.3742], ["Si", 0.1271, 0.8724, 0.3718], ["Si", 0.3781, 0.6131, 0.3737], ["Si", 0.6242, 0.3699, 0.3767], ["Si", 0.8735, 0.1161, 0.3674], ["Si", 0.6159, 0.881, 0.3704], ["Si", 0.8701, 0.6271, 0.3783], ["Si", 0.0006, 0.2518, 0.3317], ["Si", 0.2496, 0.9999, 0.3316], ["Si", 0.9957, 0.747, 0.3324], ["Si", 0.2493, 0.4951, 0.3314], ["Si", 0.4988, 0.2495, 0.3324], ["Si", 0.7448, 0.9961, 0.3281], ["Si", 0.4971, 0.7449, 0.3318], ["Si", 0.7488, 0.4993, 0.3345], ["Si", 0.125, 0.125, 0.2902], ["Si", 0.375, 0.375, 0.2902], ["Si", 0.125, 0.625, 0.2902], ["Si", 0.375, 0.875, 0.2902], ["Si", 0.625, 0.125, 0.2902], ["Si", 0.875, 0.375, 0.2902], ["Si", 0.625, 0.625, 0.2902], ["Si", 0.875, 0.875, 0.2902], ["Si", 0.0, 0.0, 0.2488], ["Si", 0.25, 0.25, 0.2488], ["Si", 0.0, 0.5, 0.2488], ["Si", 0.25, 0.75, 0.2488], ["Si", 0.5, 0.0, 0.2488], ["Si", 0.75, 0.25, 0.2488], ["Si", 0.5, 0.5, 0.2488], ["Si", 0.75, 0.75, 0.2488], ["Si", 0.125, 0.375, 0.2073], ["Si", 0.375, 0.125, 0.2073], ["Si", 0.125, 0.875, 0.2073], ["Si", 0.375, 0.625, 0.2073], ["Si", 0.625, 0.375, 0.2073], ["Si", 0.875, 0.125, 0.2073], ["Si", 0.625, 0.875, 0.2073], ["Si", 0.875, 0.625, 0.2073], ["Si", 0.0, 0.25, 0.1658], ["Si", 0.25, 0.0, 0.1658], ["Si", 0.0, 0.75, 0.1658], ["Si", 0.25, 0.5, 0.1658], ["Si", 0.5, 0.25, 0.1658], ["Si", 0.75, 0.0, 0.1658], ["Si", 0.5, 0.75, 0.1658], ["Si", 0.75, 0.5, 0.1658], ["Si", 0.125, 0.125, 0.1244], ["Si", 0.375, 0.375, 0.1244], ["Si", 0.125, 0.625, 0.1244], ["Si", 0.375, 0.875, 0.1244], ["Si", 0.625, 0.125, 0.1244], ["Si", 0.875, 0.375, 0.1244], ["Si", 0.625, 0.625, 0.1244], ["Si", 0.875, 0.875, 0.1244], ["Si", 0.9995, 0.0017, 0.0848], ["Si", 0.2538, 0.2484, 0.082], ["Si", 0.0014, 0.4984, 0.0835], ["Si", 0.2564, 0.7475, 0.0818], ["Si", 0.5001, 0.0001, 0.0812], ["Si", 0.7467, 0.2525, 0.0829], ["Si", 0.4949, 0.5071, 0.0824], ["Si", 0.7497, 0.7484, 0.084], ["Si", 0.13, 0.3802, 0.0418], ["Si", 0.3796, 0.1247, 0.0373], ["Si", 0.1278, 0.8764, 0.0452], ["Si", 0.3824, 0.6344, 0.0349], ["Si", 0.6197, 0.3804, 0.0429], ["Si", 0.8756, 0.1284, 0.0435], ["Si", 0.6275, 0.8723, 0.0413], ["Si", 0.8734, 0.6205, 0.0436], ["Si", 0.023, 0.232, 0.0048], ["Si", 0.2221, 0.0189, 0.0021], ["Si", 0.9847, 0.7666, 0.0079], ["Si", 0.2706, 0.484, 0.9988], ["Si", 0.4796, 0.2833, 0.9991], ["Si", 0.7813, 0.9735, 0.0056], ["Si", 0.5429, 0.7355, 0.9927], ["Si", 0.7312, 0.5161, 0.0024], ["O", 0.3178, 0.7876, 0.4465], ["Ta", 0.665, 0.5002, 0.4979], ["O", 0.3155, 0.725, 0.8237], ["O", 0.7559, 0.8558, 0.8948], ["O", 0.8758, 0.0455, 0.8546], ["O", 0.0977, 0.6813, 0.8048], ["O", 0.0725, 0.1513, 0.8111], ["O", 0.7882, 0.3893, 0.525], ["O", 0.0119, 0.2405, 0.5001], ["O", 0.6208, 0.1163, 0.4263], ["O", 0.0661, 0.5835, 0.7174], ["O", 0.5771, 0.0343, 0.7682], ["O", 0.1239, 0.9205, 0.8435], ["Ta", 0.8459, 0.01, 0.91], ["O", 0.1311, 0.9875, 0.6127], ["Ta", 0.5325, 0.9041, 0.8982], ["O", 0.7222, 0.6897, 0.7606], ["O", 0.4541, 0.9799, 0.4598], ["Ta", 0.4572, 0.3478, 0.8117], ["O", 0.0837, 0.8167, 0.688], ["O", 0.003, 0.3176, 0.8767], ["O", 0.7583, 0.6888, 0.5914], ["O", 0.4515, 0.6916, 0.6879], ["O", 0.7436, 0.0153, 0.96], ["Ta", 0.1856, 0.942, 0.9017], ["Ta", 0.6968, 0.4131, 0.6876], ["Ta", 0.0001, 0.4589, 0.7527], ["O", 0.8258, 0.4839, 0.7285], ["O", 0.1242, 0.1281, 0.9937], ["O", 0.7191, 0.3834, 0.8948], ["O", 0.9838, 0.0869, 0.6844], ["Ta", 0.8347, 0.7492, 0.855], ["Ta", 0.2282, 0.5705, 0.8211], ["O", 0.2606, 0.7932, 0.5956], ["O", 0.0719, 0.9279, 0.7662], ["Ta", 0.8881, 0.3496, 0.4807], ["O", 0.1283, 0.0442, 0.5223], ["O", 0.8829, 0.8683, 0.9945], ["O", 0.8685, 0.084, 0.7643], ["O", 0.8949, 0.8809, 0.635], ["Ta", 0.7327, 0.5299, 0.7824], ["O", 0.1963, 0.7707, 0.9055], ["Ta", 0.3698, 0.7308, 0.6356], ["O", 0.4696, 0.8751, 0.6373], ["Ta", 0.82, 0.8477, 0.5808], ["O", 0.0076, 0.9688, 0.9203], ["O", 0.0004, 0.4654, 0.459], ["O", 0.2142, 0.793, 0.5154], ["Ta", 0.9644, 0.0081, 0.8032], ["O", 0.0398, 0.7125, 0.966], ["Ta", 0.1034, 0.625, 0.9205], ["O", 0.7405, 0.6201, 0.8365], ["Ta", 0.8842, 0.3641, 0.9212], ["O", 0.6178, 0.4195, 0.8077], ["O", 0.2112, 0.5363, 0.9566], ["Ta", 0.034, 0.9471, 0.656], ["O", 0.5212, 0.779, 0.5124], ["O", 0.7907, 0.43, 0.9678], ["O", 0.2444, 0.9625, 0.9569], ["O", 0.0333, 0.0483, 0.4499], ["Si", 0.6669, 0.7868, 0.5003], ["O", 0.3323, 0.951, 0.7917], ["O", 0.5612, 0.8511, 0.8439], ["O", 0.1321, 0.6343, 0.4274], ["O", 0.6019, 0.5094, 0.7344], ["Ta", 0.6371, 0.5598, 0.6042], ["O", 0.5469, 0.2511, 0.9547], ["Ta", 0.4947, 0.9047, 0.7921], ["O", 0.8982, 0.4845, 0.7987], ["O", 0.524, 0.5103, 0.4634], ["O", 0.8777, 0.848, 0.8117], ["O", 0.6791, 0.41, 0.6257], ["O", 0.5557, 0.3089, 0.6871], ["Ta", 0.5994, 0.6821, 0.7154], ["O", 0.7178, 0.0828, 0.6919], ["O", 0.9898, 0.2955, 0.7358], ["O", 0.4725, 0.6142, 0.6104], ["O", 0.1392, 0.4471, 0.7874], ["Ta", 0.6122, 0.962, 0.658], ["O", 0.3668, 0.3646, 0.4308], ["O", 0.6984, 0.9593, 0.6074], ["O", 0.3726, 0.9447, 0.8896], ["O", 0.5176, 0.2664, 0.8612], ["O", 0.8016, 0.1866, 0.9125], ["Si", 0.1578, 0.695, 0.7044], ["O", 0.2355, 0.7471, 0.7424], ["O", 0.88, 0.8812, 0.4248], ["O", 0.983, 0.8539, 0.5613], ["O", 0.2162, 0.1963, 0.4599], ["O", 0.6389, 0.6224, 0.9827], ["Ta", 0.8654, 0.1838, 0.7136], ["O", 0.7172, 0.2669, 0.7399], ["Ta", 0.1928, 0.8288, 0.7945], ["O", 0.3409, 0.9648, 0.5408], ["O", 0.9698, 0.5111, 0.9212], ["O", 0.1873, 0.5341, 0.8739], ["O", 0.9741, 0.7041, 0.8808], ["O", 0.7318, 0.6537, 0.5077], ["Ta", 0.5699, 0.1723, 0.7247], ["O", 0.2924, 0.3066, 0.8362], ["O", 0.4922, 0.0663, 0.6863], ["O", 0.505, 0.7782, 0.757], ["Ta", 0.6262, 0.241, 0.9043], ["O", 0.2351, 0.6551, 0.6646], ["O", 0.6655, 0.8312, 0.6883], ["Ta", 0.377, 0.8646, 0.4958], ["O", 0.5943, 0.4991, 0.5529], ["O", 0.9776, 0.2762, 0.9601], ["Si", 0.1009, 0.1316, 0.4839], ["O", 0.8314, 0.3069, 0.6735], ["O", 0.7395, 0.8811, 0.5293], ["Ta", 0.1717, 0.904, 0.5563], ["O", 0.6744, 0.591, 0.6673], ["O", 0.4605, 0.2507, 0.7649], ["O", 0.8145, 0.2271, 0.4494], ["O", 0.677, 0.7999, 0.452], ["O", 0.762, 0.4578, 0.4526], ["O", 0.5237, 0.8062, 0.9475], ["O", 0.1862, 0.1242, 0.8889], ["Ta", 0.1396, 0.2425, 0.8527], ["O", 0.3713, 0.3787, 0.9852], ["O", 0.3844, 0.5008, 0.8025], ["O", 0.607, 0.0573, 0.8964]]}, "definitions": "The barrier for holes is the channel's valence edge less the insulator's, and that for electrons is the insulator's conduction edge less the channel's. By our own rule, the glass's valence edge passes over one filled level for every 20 anions, which in oxides usually puts it 0.2 to 0.7 eV under the highest, and with nitrogen can put it further. Its conduction edge passes over up to as many empty levels that are spread over fewer than ten atoms.", "run_times": ["r²SCAN and HSE06 on the channel's crystal in our DFT code (8 atoms): 26 s on 16 vCPUs (Intel Xeon).", "melt, quench and vibrations of the glass with PET-MAD, 6 runs (100 atoms): 1,555 to 1,980 s each on 4 vCPUs (AMD EPYC).", "r²SCAN relaxation of the glass in our DFT code, 6 runs (100 atoms): 198 to 371 s each on 16 vCPUs (AMD EPYC, Intel Xeon).", "levels of the glass in our DFT code, once with HSE06 and twice with dielectric-dependent PBE0, 6 runs (100 atoms): 230 to 503 s each on 16 vCPUs (AMD EPYC, Intel Xeon).", "melt and quench of the insulator on the channel with PET-MAD, 10 runs (211 atoms): 516 to 1,146 s each on 16 vCPUs (AMD EPYC, Intel Xeon).", "r²SCAN relaxation of the stack in our DFT code, 10 runs (211 atoms): 129 to 373 s each on 16 vCPUs (AMD EPYC, Intel Xeon)."]}